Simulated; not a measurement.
{"material": "ZrRu", "space_group": "Pm-3m (221)", "method": "Plane-wave PAW DFT in our DFT code, on a perfect, fully ordered crystal, which may really be disordered, or stable only at another pressure or temperature. The main method, r²SCAN, relaxed it at 0 K within its space group, and searched its primitive cell for a lower electronic or magnetic state. Its Fermi surface is in r²SCAN, PBEsol, LAK (the meta-GGA of Lebeda, Aschebrock and Kümmel), HSE06 and r²SCAN with spin–orbit coupling, all from that structure and any moments, with no further search. Spin–orbit coupling is left out unless it's named. The interpolated bands were cut into sheets at a row of energies, for a thermal mean at 295 K, and Chambers's formula was summed over the electrons' semiclassical orbits on them, without magnetic breakdown. Except in any section on phonons, the scattering isn't calculated. Every state is assumed to have either the same mean free path λ or the same relaxation time, whose size then cancels from the weak-field Hall coefficient.", "definitions": "The Hall tensor R is that of E = (R B) × J, and is negative for electrons. Its mean is a third of its trace. The Hall density is 1/|eR|, from that mean, and counts the carriers only for a single round pocket. ρλ is the resistivity times an equal path, and its mean is that of the mean conductivity. The Hall mobility is the size of the mean R over the mean resistivity, so in an anisotropic metal it mixes directions. It's left out where the anisotropy is extreme, or puts it above the mobility for every choice of axes. The ballistic conductance is per area of the named plane. x lies along a, y in the plane of a and b, and z at right angles to both.", "tests": "Our tests, as shares of a Hall tensor's largest component (or of 0.5e-10 m³/C, if that is more), for assumed scattering: in the main method, finer meshes and sheets moved about 4,000 metals' tensors at 0 K by a median 0.3%, about one in 100 by over 10%, and the worst by 56%. Our own sum over the triangles stands in for the orbits where the usual sheets failed, where ρλ differs over tenfold between directions, or where the tensors at 0 and 295 K lie very far apart. In PBEsol, VASP with BoltzTraP2 repeated 131 cells of up to 8 atoms within a median 2.5% for equal paths and 5% for equal times, though a tenth were over about 20% off, and the worst 73%. The finer settings moved the mean transverse magnetoresistance at 100 T nm by a median 0.3% of itself and up to 20%, where it's over 0.001%. HSE06's k-mesh is twice as coarse as the others', and neither it nor the phonons' meshes were tested.", "lab_check": "Our Hall coefficients missed their lab check, which was fixed beforehand for equal paths. In 15 nonmagnetic compounds at room temperature, two of them silicides and none an aluminide, the main method's differed from the measured ones by a median 59%, with one sign wrong, and 5 of 14 elements' signs were wrong too. For equal times the compounds' differed by 57%, with no sign wrong. With the phonons' own scattering they differed by 39%, with no sign wrong, in the 14 that gave a value. Most of the measurements are of films or were read off figures, and three doubtful ones were left out. Other studies of three of our worst misses, which we looked for only afterwards, differ from those used by up to tenfold and lie nearer to ours, so these figures may overstate our errors up to twofold.", "series": ["Crystals in Pm-3m with 1 Ru and 1 X in the primitive cell: Hall coefficients", "Crystals in Pm-3m with 1 Zr and 1 X in the primitive cell: Hall coefficients"], "with_the_phonons'_scattering": {"method": "The linearised Boltzmann equation was solved at 295 K, at each functional's own 0 K lattice and without spin–orbit coupling, with harmonic phonons and their couplings from density-functional perturbation theory. It leaves out thermal expansion, anharmonicity, defects and all other scattering. The mean free path is ρλ over the resistivity, averaged over three axes.", "by_method": {"r²SCAN": {"Hall_coefficient_1e-10_m3_C": 10.4, "resistivity_uohm_cm": 6.13, "mean_free_path_nm": 28.4, "Hall_mobility_cm2_V_s": 170.0, "cell_lengths_A": [3.259, 3.259, 3.259]}, "PBEsol": {"Hall_coefficient_1e-10_m3_C": 8.91, "resistivity_uohm_cm": 6.24, "mean_free_path_nm": 25.5, "Hall_mobility_cm2_V_s": 140.0, "cell_lengths_A": [3.232, 3.232, 3.232]}, "RPBE": {"Hall_coefficient_1e-10_m3_C": 10.6, "resistivity_uohm_cm": 6.91, "mean_free_path_nm": 25.9, "Hall_mobility_cm2_V_s": 150.0, "cell_lengths_A": [3.289, 3.289, 3.289]}}, "the_resistivity's_lab_check": "This method missed its lab check. At room temperature the main method differed from the measured phonon-limited resistivities of 10 compounds by a factor of 1.6 on average (7 too low). Studies of one compound can differ by 70%. It differed from 16 less certain values, most of which include defects' resistance, by a factor of 1.9 on average (15 too low)."}, "Hall_coefficient_at_295_K_for_assumed_scattering_1e-10_m3_C": {"r²SCAN": {"equal_mean_free_paths": 2.66, "equal_relaxation_times": 3.42}, "PBEsol": {"equal_mean_free_paths": 1.85, "equal_relaxation_times": 2.8}, "LAK": {"equal_mean_free_paths": 2.7, "equal_relaxation_times": 3.88}, "HSE06": {"equal_mean_free_paths": 3.01, "equal_relaxation_times": 4.8}, "r²SCAN with spin–orbit coupling": {"equal_mean_free_paths": 2.66, "equal_relaxation_times": 3.39}}, "its_mean_for_equal_paths": {"sign": "All 5 methods with a value have it positive, though they share that assumption.", "range_across_methods_1e-10_m3_C": 1.16, "as_percent_of_their_mean_size": 45.0}, "from_that_mean": {"r²SCAN": {"sign": "as of holes", "Hall_density_1e22_per_cm3": 2.35, "Hall_density_per_atom": 0.406, "Hall_mobility_for_each_nm_of_path_cm2_V_s": 1.53}, "PBEsol": {"sign": "as of holes", "Hall_density_1e22_per_cm3": 3.37, "Hall_density_per_atom": 0.584, "Hall_mobility_for_each_nm_of_path_cm2_V_s": 1.1}, "LAK": {"sign": "as of holes", "Hall_density_1e22_per_cm3": 2.31, "Hall_density_per_atom": 0.4, "Hall_mobility_for_each_nm_of_path_cm2_V_s": 1.51}, "HSE06": {"sign": "as of holes", "Hall_density_1e22_per_cm3": 2.07, "Hall_density_per_atom": 0.359, "Hall_mobility_for_each_nm_of_path_cm2_V_s": 1.54}, "r²SCAN with spin–orbit coupling": {"sign": "as of holes", "Hall_density_1e22_per_cm3": 2.34, "Hall_density_per_atom": 0.406, "Hall_mobility_for_each_nm_of_path_cm2_V_s": 1.52}}, "by_band_in_r²SCAN_for_equal_paths": {"about": "The bands near the Fermi level, upwards in energy, but for those with next to no part. Two that a screw axis sticks together on a face of the zone count as one.", "bands": [{"percent_of_the_conductivity": 9.1, "part_of_the_mean_Hall_coefficient_1e-10_m3_C": 2.35}, {"percent_of_the_conductivity": 47.6, "part_of_the_mean_Hall_coefficient_1e-10_m3_C": 3.93}, {"percent_of_the_conductivity": 43.3, "part_of_the_mean_Hall_coefficient_1e-10_m3_C": -3.62}]}, "magnetoresistance": {"about": "The rise of the resistivity in a field, in % and to no finer than 0.001, for equal paths. It depends only on the field times the path. A mean is over fields and currents along x, y and z. These values have no lab check.", "transverse_mean": {"r²SCAN": {"100 T nm": 0.87, "1000 T nm": 36.0}, "PBEsol": {"100 T nm": 0.96, "1000 T nm": 33.0}, "LAK": {"100 T nm": 0.73, "1000 T nm": 36.0}, "HSE06": {"100 T nm": 0.71, "1000 T nm": 38.0}, "r²SCAN with spin–orbit coupling": {"100 T nm": 0.86, "1000 T nm": 36.0}}, "longitudinal_mean": {"r²SCAN": {"100 T nm": 0.055, "1000 T nm": 1.1}, "PBEsol": {"100 T nm": 0.057, "1000 T nm": 1.1}, "LAK": {"100 T nm": 0.051, "1000 T nm": 1.0}, "HSE06": {"100 T nm": 0.047, "1000 T nm": 0.91}, "r²SCAN with spin–orbit coupling": {"100 T nm": 0.051, "1000 T nm": 1.0}}}, "Fermi_surface": {"r²SCAN": {"rho_lambda_1e-16_ohm_m2": 17.4, "mean_speed_1e5_m_s": 8.13, "ballistic_conductance_1e15_S_m2": {"(001)": 0.434, "(110)": 0.43, "(111)": 0.428}}, "PBEsol": {"rho_lambda_1e-16_ohm_m2": 16.8, "mean_speed_1e5_m_s": 7.76, "ballistic_conductance_1e15_S_m2": {"(001)": 0.449, "(110)": 0.444, "(111)": 0.442}}, "LAK": {"rho_lambda_1e-16_ohm_m2": 17.9, "mean_speed_1e5_m_s": 8.29, "ballistic_conductance_1e15_S_m2": {"(001)": 0.422, "(110)": 0.417, "(111)": 0.416}}, "HSE06": {"rho_lambda_1e-16_ohm_m2": 19.5, "mean_speed_1e5_m_s": 9.15, "ballistic_conductance_1e15_S_m2": {"(001)": 0.388, "(110)": 0.383, "(111)": 0.383}}, "r²SCAN with spin–orbit coupling": {"rho_lambda_1e-16_ohm_m2": 17.5, "mean_speed_1e5_m_s": 8.1, "ballistic_conductance_1e15_S_m2": {"(001)": 0.431, "(110)": 0.427, "(111)": 0.425}}}, "at_0_K": {"Hall_coefficient_1e-10_m3_C": {"r²SCAN": {"equal_mean_free_paths": 2.69, "equal_relaxation_times": 3.45}}, "largest_change_of_a_component_with_finer_meshes_and_sheets_in_r²SCAN": {"equal_mean_free_paths": {"1e-10_m3_C": 0.002, "percent_of_the_largest_component": 0.1}, "equal_relaxation_times": {"1e-10_m3_C": 0.002, "percent_of_the_largest_component": 0.1}}}, "copper_calculated_likewise": {"Hall_coefficient_at_295_K_1e-10_m3_C": {"with_the_phonons'_scattering": {"r²SCAN": -0.399, "PBEsol": -0.389, "RPBE": -0.477}, "equal_mean_free_paths": {"r²SCAN": -0.357, "PBEsol": -0.358, "LAK": -0.35, "HSE06": -0.375}, "equal_relaxation_times": {"r²SCAN": -0.452, "PBEsol": -0.453, "LAK": -0.444, "HSE06": -0.472}}, "transverse_magnetoresistance_at_100_T_nm_percent": {"r²SCAN": 0.027, "PBEsol": 0.027, "LAK": 0.027, "HSE06": 0.028}}, "structure_in_r²SCAN": {"conventional_cell": {"lengths_A": [3.2594, 3.2594, 3.2594], "angles_deg": [90.0, 90.0, 90.0]}, "primitive_vectors_A": [[3.2594, 0.0, 0.0], [0.0, 3.2594, 0.0], [0.0, 0.0, 3.2594]], "fractional_sites": [["Zr", 0.0, 0.0, 0.0], ["Ru", 0.5, 0.5, 0.5]]}, "run_times": ["r²SCAN relaxation of the crystal, with a search for lower electronic states, in our DFT code (2 atoms): 11 s on 32 vCPUs (AMD EPYC).", "r²SCAN Fermi sheets at 295 K, with their orbits in a magnetic field, in our DFT code (2 atoms): 31 s on 16 vCPUs (AMD EPYC).", "r²SCAN Fermi sheets at 0 K, with their orbits in a magnetic field, in our DFT code, 2 runs (2 atoms): 8 to 16 s each on 16 vCPUs (Intel Xeon).", "PBEsol Fermi sheets at 295 K, with their orbits in a magnetic field, in our DFT code (2 atoms): 25 s on 16 vCPUs (AMD EPYC).", "LAK Fermi sheets at 295 K, with their orbits in a magnetic field, in our DFT code (2 atoms): 18 s on 16 vCPUs (AMD EPYC).", "HSE06 Fermi sheets at 295 K, with their orbits in a magnetic field, in our DFT code (2 atoms): 72 s on 16 vCPUs (Intel Xeon).", "r²SCAN with spin–orbit coupling Fermi sheets at 295 K, with their orbits in a magnetic field, in our DFT code (2 atoms): 126 s on 16 vCPUs (Intel Xeon).", "r²SCAN phonons and their Hall coefficient, in our DFT code (2 atoms): 577 s on 32 vCPUs (Intel Xeon).", "PBEsol relaxation of the crystal, with a search for lower electronic states, in our DFT code (2 atoms): 25 s on 32 vCPUs (AMD EPYC).", "PBEsol phonons and their Hall coefficient, in our DFT code (2 atoms): 181 s on 32 vCPUs (AMD EPYC 9755).", "RPBE relaxation of the crystal, with a search for lower electronic states, in our DFT code (2 atoms): 18 s on 32 vCPUs (AMD EPYC 9755).", "RPBE phonons and their Hall coefficient, in our DFT code (2 atoms): 132 s on 32 vCPUs (AMD EPYC 9755)."]}